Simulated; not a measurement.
{"formula": "CuCoMnTe3", "space_group": "P2_1/m", "property": "plasma frequency and Fermi velocity", "method": {"name": "r²SCAN+rVV10", "program": "The DFT code and BoltzTraP2 26.3.1", "known_error": "In our tests on 28 metals, its plasma frequencies missed the measured ones by 13% in the median and were mostly too high, most of all in the magnets Fe and FeSn, at 1.7 and 2.6 times the measured."}, "notes": ["BoltzTraP2 interpolated the bands from 544 irreducible k-points. The sums over the Fermi surface are at 300 K, without spin–orbit coupling. The plasma frequency is Drude's, unscreened. All electrons are taken to have one mean free path λ, which isn't calculated. Correlations that make electrons heavier are left out.", "These are the figures of the magnetic order that is given, and can change much with that order.", "The remaining notes are on the crystal's structure and ground state.", "r²SCAN+rVV10 can give a metal moments that are too large, or that the real one lacks, and can choose the wrong order."], "values": {"plasma_frequency_eV": 2.27, "rms_fermi_velocity_1e5_m_per_s": 3.88, "resistivity_times_mean_free_path_1e-16_ohm_m2": 40.8, "lowest_plasma_frequency_eV": 0.85, "highest_plasma_frequency_eV": 3.49, "resistivity_times_mean_free_path_along_best_axis_1e-16_ohm_m2": 18.8, "resistivity_times_mean_free_path_along_worst_axis_1e-16_ohm_m2": 185, "spin_polarisation_of_current_percent": 3}, "structure": {"cell": {"a": 7.623, "b": 3.786, "c": 10.237, "beta": 105.97}, "sites": [["Cu", "2e", 0.087, 0.25, 0.0828], ["Co", "2e", 0.5378, 0.25, 0.4319], ["Mn", "2e", 0.7212, 0.25, 0.7021], ["Te", "2e", 0.0795, 0.25, 0.8275], ["Te", "2e", 0.2284, 0.25, 0.4982], ["Te", "2e", 0.4425, 0.25, 0.1758]], "relaxed_in": "r²SCAN+rVV10", "starting_structure": "a calculated one from the Open Quantum Materials Database"}, "ground_state": {"method": "r²SCAN+rVV10", "program": "dft", "energy_above_hull_meV_per_atom": 78, "magnetic_order": "ferrimagnetic"}, "notes_on_the_results": {"notes": ["The plasma frequency is 3.49 eV along b, 1.58 at 2° from [101] and 0.85 at 20° from [10−1], with a root mean square of 2.27.", "The resistivity times λ is 18.8 × 10⁻¹⁶ Ω m² along b, 67.5 along [101] and 185 at 19° from [10−1], with a harmonic mean of 40.8.", "The mean plasma frequency is 1.62 eV for the majority spin and 1.58 eV for the minority spin, which add in squares. In these sums the two spins have 0.20 and 0.11 states per eV and atom, with root-mean-square velocities of 3.49 and 4.49 × 10⁵ m/s. With one relaxation time, the current's spin polarisation is 3%, in favour of the majority spin."]}, "run_times": {"this_property": ["r²SCAN+rVV10 single point with band energies, 6 runs (12 atoms, 336 k-points, spin-polarised): from 43 s (bands at 84 k-points) to 83 s (bands at 320 k-points) on 16 vCPUs (AMD EPYC), summing to 6.2 min.", "BoltzTraP2, band interpolation and Boltzmann transport, 3 runs (12 atoms, 14 bands): from 3 s (84 irreducible k-points) to 5 s (544 irreducible k-points) on 4 vCPUs (AMD EPYC), summing to 13 s.", "Together these used 1.7 vCPU-hours."]}}